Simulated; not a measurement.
{"formula": "KTlGeSe3", "space_group": "C2/m", "property": "spin–orbit splittings at the band edges", "method": {"name": "r²SCAN with spin–orbit coupling", "program": "dft", "known_error": "In our tests on 11 semiconductors with no atom heavier than tellurium, r²SCAN's split-off energies were typically 5% under the measured ones (in Carrier and Wei, arXiv:cond-mat/0403409), while its gaps are usually too narrow, and its spin splittings have had only one test against measurement (Sakano et al., arXiv:1205.3005)."}, "notes": ["The bands, and so the gap, were made self-consistent with spin–orbit coupling, with no atom moved.", "The crystal has an inversion, which with time reversal keeps every level twofold, so no band's spins are split.", "Coordinates of k are in the reciprocal axes of the conventional cell.", "The remaining notes are on the crystal's structure and ground state.", "The gap in r²SCAN+rVV10 is typically 20 to 30% too narrow, by our tests."], "values": {"r²SCAN_gap_without_the_coupling_eV": 1.49, "r²SCAN_gap_with_the_coupling_eV": 1.45, "valence_top_at": "near k = (0.48, 0.48, −0.19)", "conduction_bottom_at": "near k = (0.08, 0, −0.29)", "valence_spin_splitting_meV": 0, "valence_spin_splitting_coefficient_α_eV_Å": 0, "conduction_spin_splitting_meV": 0, "conduction_spin_splitting_coefficient_α_eV_Å": 0}, "structure": {"cell": {"a": 13.026, "b": 6.879, "c": 9.57, "beta": 122.76}, "sites": [["K", "4i", 0.2008, 0, 0.8309], ["Tl", "4i", 0.3956, 0, 0.6072], ["Ge", "4i", 0.117, 0, 0.1906], ["Se", "4g", 0, 0.2596, 0], ["Se", "4i", 0.1038, 0, 0.4214], ["Se", "4i", 0.3125, 0, 0.2403]], "relaxed_in": "r²SCAN+rVV10", "starting_structure": "a calculated one from the Open Quantum Materials Database"}, "ground_state": {"method": "r²SCAN+rVV10", "program": "dft", "energy_above_hull_meV_per_atom": 0, "magnetic_order": "none"}, "notes_on_the_results": {"notes": ["Without the coupling, neither edge is a threefold level that lies clear of the other bands, so no split-off energy is given.", "The remaining notes are on the crystal's structure and ground state.", "The crystal's relaxation began in space group P-1 with 12 atoms in the primitive cell, and ended within 0.03 Å of the higher symmetry of space group C2/m."]}, "run_times": {"this_property": ["r²SCAN single point (12 atoms, 36 k-points): 17 s on 4 vCPUs (Intel Xeon).", "r²SCAN single point (12 atoms, 120 k-points): 8 s on 16 vCPUs (AMD EPYC).", "r²SCAN single point with band energies, 2 runs (12 atoms, 36 k-points): 13 s (bands at 130 k-points) and 13 s (bands at 52 k-points) on 16 vCPUs.", "r²SCAN single point with band energies (12 atoms, 36 k-points, bands at 15 k-points): 22 s on 4 vCPUs (Intel Xeon).", "r²SCAN+SOC single point with band energies (12 atoms, 36 k-points, with a search for the band edges over many further k-points): 29 s on 16 vCPUs (Intel Xeon).", "Together these used 19 vCPU-minutes."]}}